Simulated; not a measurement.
{"formula": "Na2PbGeCl6", "space_group": "R3", "property": "band gap", "method": {"name": "HSE06, without phonons or spin–orbit coupling, but for the values that name the coupling", "program": "dft", "known_error": "In our tests on 56 compounds of Tl, Pb or Bi, HSE06 without spin–orbit coupling missed the measured gap by 0.5 eV on average, and was usually too wide."}, "notes": ["HSE06's band edges were sought on its k-mesh, at points where the ground state's bands lie at or near their edges, and where its own levels pointed to a narrower gap. So a place that symmetry doesn't fix is usually taken from those bands, and is only rough.", "The change that spin–orbit coupling makes to the gap is from HSE06 made self-consistent with it.", "If this is a halide perovskite, its gap with the coupling is far too narrow: in our tests by 0.5 eV with germanium, and in static cubic cells by 1.1 to 2.1 with tin and 1.5 with lead.", "Coordinates of k are in the reciprocal axes of the conventional cell."], "structure": {"cell": {"a": 7.132, "c": 18.422}, "sites": [["Na", "3a", 0, 0, 0], ["Na", "3a", 0, 0, 0.4891], ["Pb", "3a", 0, 0, 0.1954], ["Ge", "3a", 0, 0, 0.683], ["Cl", "9b", 0.0067, 0.3009, 0.0989], ["Cl", "9b", 0.0278, 0.7366, 0.6016]], "relaxed_in": "r²SCAN+rVV10", "starting_structure": "a calculated one from the Alexandria database"}, "values": {"band_gap_eV": 4.18, "gap_type": "indirect", "valence_top_at": "Γ", "conduction_bottom_at": "near k = (0.26, −0.23, 0.35)", "least_direct_gap_eV": 4.24, "least_direct_gap_at": "Γ", "band_gap_with_spin_orbit_eV": 3.55, "gap_type_with_spin_orbit": "indirect, but nearly direct", "least_direct_gap_with_spin_orbit_eV": 3.58}, "ground_state": {"method": "r²SCAN+rVV10", "program": "dft", "energy_above_hull_meV_per_atom": 49, "band_gap_eV": 3.64, "band_gap_with_spin_orbit_eV": 3.02, "magnetic_order": "none"}, "notes_on_the_results": {"notes": ["At their nearest, the two edges' k-points lie 0.28 Å⁻¹ apart."]}, "run_times": {"this_property": ["HSE06 single point with band energies, 2 runs (10 atoms): 25 s (16 k-points, bands at 3 k-points) and 31 s (25 k-points, bands at 4 k-points) on 16 vCPUs (Intel Xeon).", "HSE06+SOC single point with band energies (10 atoms, 16 k-points, bands at 3 k-points): 2.8 min on 16 vCPUs (Intel Xeon).", "Together these used 59 vCPU-minutes."]}}